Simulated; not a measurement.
{"formula": "TiPt8", "space_group": "I4/mmm", "property": "plasma frequency and Fermi velocity", "method": {"name": "r²SCAN", "program": "The DFT code and BoltzTraP2 26.3.1", "known_error": "In our tests on 28 metals, its plasma frequencies missed the measured ones by 13% in the median and were mostly too high, most of all in the magnets Fe and FeSn, at 1.7 and 2.6 times the measured."}, "notes": ["BoltzTraP2 interpolated the bands from 997 irreducible k-points. The sums over the Fermi surface are at 300 K, without spin–orbit coupling. The plasma frequency is Drude's, unscreened. All electrons are taken to have one mean free path λ, which isn't calculated. Correlations that make electrons heavier are left out."], "values": {"plasma_frequency_eV": 5.81, "rms_fermi_velocity_1e5_m_per_s": 4.52, "resistivity_times_mean_free_path_1e-16_ohm_m2": 7.74, "lowest_plasma_frequency_eV": 5.68, "highest_plasma_frequency_eV": 6.07, "resistivity_times_mean_free_path_along_best_axis_1e-16_ohm_m2": 7.27, "resistivity_times_mean_free_path_along_worst_axis_1e-16_ohm_m2": 7.99}, "structure": {"cell": {"a": 8.346, "c": 3.915}, "sites": [["Ti", "2a", 0, 0, 0], ["Pt", "8h", 0.3382, 0.3382, 0], ["Pt", "8i", 0.3289, 0, 0]], "relaxed_in": "r²SCAN", "starting_structure": "a measured one from the Crystallography Open Database"}, "ground_state": {"method": "r²SCAN", "program": "dft", "energy_above_hull_meV_per_atom": 0, "magnetic_order": "none"}, "notes_on_the_results": {"notes": ["The plasma frequency is 5.68 eV in the ab plane and 6.07 along c, with a root mean square of 5.81.", "The resistivity times λ is 7.99 × 10⁻¹⁶ Ω m² in the ab plane and 7.27 along c, with a harmonic mean of 7.74."]}, "run_times": {"this_property": ["r²SCAN single point with band energies (9 atoms, 320 k-points, bands at 78 k-points): 15 s on 4 vCPUs (AMD EPYC).", "r²SCAN single point with band energies, 6 runs (9 atoms, 320 k-points): from 10 s (bands at 357 k-points) to 29 s (bands at 997 k-points) on 16 vCPUs, summing to 1.8 min.", "BoltzTraP2, band interpolation and Boltzmann transport, 4 runs (9 atoms, 7 bands): from 9 s (357 irreducible k-points) to 15 s (997 irreducible k-points) on 4 vCPUs (AMD EPYC), summing to 46 s.", "Together these used 33 vCPU-minutes."]}}